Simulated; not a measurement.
{"formula": "NiFe3V2(PO4)6", "space_group": "P1", "property": "relaxed structure and formation energy", "method": {"name": "r²SCAN+U (U = 2.4 eV on Ni, 2.5 eV on Fe and 1 eV on V)", "program": "dft", "known_error": "On oxides and halides with a U in our tests, it missed measured formation enthalpies by 0.03 eV per atom and volumes by 1% on average. Its competing phases and elements may have used any of our builds. Put on one zero, their energies agreed within 0.13 meV per atom in nine of ten, but about one magnetic run in fifty ended in another state."}, "notes": ["A learned potential took the relaxation's first steps, and DFT finished it. No distortion of lower symmetry was looked for, except any that an order of spins or orbitals brings, so the crystal may be unstable against one.", "The hull is built from a list of measured and predicted phases of these elements, in the same method. Most of those were relaxed by a learned potential and then loosely by DFT, which in a few left the potential's cell as it was.", "The energies of the metals with a U, and of O₂, F₂ and Cl₂, each have a shift that is fitted to measured formation enthalpies.", "A label such as Fe1 counts that element's sites, in the structure's order.", "The formation energy is relative to Ni's fitted energy, Fe's fitted energy, V's fitted energy, black P (measured enthalpies usually start from red P or else from white P, which lies higher) and O₂'s fitted energy.", "In our tests on oxides, the gap in r²SCAN with a U missed measured ones by 0.5 eV on average, and was about as often too wide as too narrow.", "r²SCAN+U can choose the wrong magnetic order, or give one to a crystal that really has none.", "With a U, an order of the d orbitals can distort a crystal far more than it really does."], "caution": "Some of these results are doubtful; see the notes after them.", "values": {"formation_energy_eV_per_atom": -2.22, "energy_above_hull_meV_per_atom": 79, "band_gap_eV": 0.63, "gap_is_direct": false, "least_direct_gap_eV": 0.66, "density_g_per_cm3": 3.54, "volume_Å3_per_atom": 11.71, "magnetic_order": "ferrimagnetic", "kind_of_order_is_decided_in_this_method": true, "net_moment_μB_per_formula_unit": 0.0, "dimensions_of_bonding": 3, "is_polar": true, "nearest_neighbours_Å": {"P–O": 1.49, "Fe–O": 1.89, "Ni–O": 1.96, "V–O": 1.97}, "neighbours": {"Ni": "6 O (3 at 1.96, 2 at 2.12 and 1 at 2.15 Å) [NiO₆ octahedron, angles 74 to 103°]", "Fe1 and Fe2": "6 O at 1.89 to 2.13 Å [FeO₆ octahedron, uneven bonds, angles 74 to 105°]", "Fe3": "6 O at 1.90 to 2.16 Å [FeO₆ octahedron, uneven bonds, angles 72 to 104°]", "V1": "6 O at 2.03 to 2.09 Å [VO₆ octahedron, angles 77 to 104°]", "V2": "6 O at 1.97 to 2.01 Å [VO₆ octahedron, angles 78 to 101°]", "P1, P2, P3, P4, P5 and P6": "4 O at 1.49 to 1.60 Å", "O1, O6 and O20": "1 P at 1.49 Å and 1 Ni at 1.96 Å (P–O–Ni 146 to 148°)", "O2, O18 and O22": "1 P at 1.57 to 1.58 Å, 1 V at 1.97 to 1.98 Å and 1 Ni at 2.12 to 2.15 Å", "O3, O5, O7, O10, O11, O14, O15, O19 and O23": "1 P at 1.55 to 1.60 Å, 1 V at 1.99 to 2.09 Å and 1 Fe at 2.06 to 2.16 Å", "O4, O8, O9, O12, O13, O16, O17, O21 and O24": "1 P at 1.50 to 1.51 Å and 1 Fe at 1.89 to 1.90 Å (P–O–Fe 147 to 151°)"}, "shortest_distances_of_other_pairs_Å": {"Ni–V": 2.84, "Fe–V": 2.88}, "lowest_mixture_of_other_formulas": [{"formula": "Fe3(P2O7)2", "space_group": "Pnma", "share_of_atoms": 0.583, "formation_energy_eV_per_atom": -2.247, "structure_is_from": "the Materials Project"}, {"formula": "Ni(VO)2(PO4)2", "space_group": "P2_1/c", "share_of_atoms": 0.417, "formation_energy_eV_per_atom": -2.372, "structure_is_from": "the Materials Project"}], "energy_above_that_mixture_meV_per_atom": 79}, "structure": {"cell": {"a": 8.231, "b": 8.255, "c": 8.288, "alpha": 62.53, "beta": 62.58, "gamma": 62.77}, "sites": [["Ni", "1a", 0, 0, 0], ["Fe", "1a", 0.2099, 0.2087, 0.2063], ["Fe", "1a", 0.5016, 0.5021, 0.503], ["Fe", "1a", 0.7101, 0.7085, 0.707], ["V", "1a", 0.3574, 0.3569, 0.3558], ["V", "1a", 0.8571, 0.8567, 0.8562], ["P", "1a", 0.1055, 0.4054, 0.8069], ["P", "1a", 0.3074, 0.9063, 0.6034], ["P", "1a", 0.4037, 0.8064, 0.1045], ["P", "1a", 0.6048, 0.3044, 0.9041], ["P", "1a", 0.8069, 0.1048, 0.404], ["P", "1a", 0.9063, 0.6045, 0.3043], ["O", "1a", 0.0296, 0.2548, 0.8441], ["O", "1a", 0.1006, 0.9133, 0.7535], ["O", "1a", 0.1124, 0.457, 0.2863], ["O", "1a", 0.179, 0.3659, 0.9627], ["O", "1a", 0.2554, 0.4309, 0.602], ["O", "1a", 0.2547, 0.8412, 0.0283], ["O", "1a", 0.2899, 0.1113, 0.4544], ["O", "1a", 0.3576, 0.7521, 0.5241], ["O", "1a", 0.3608, 0.9618, 0.18], ["O", "1a", 0.4266, 0.6003, 0.2561], ["O", "1a", 0.4569, 0.2855, 0.1079], ["O", "1a", 0.4617, 0.8646, 0.6807], ["O", "1a", 0.5275, 0.3506, 0.7497], ["O", "1a", 0.5997, 0.2548, 0.4283], ["O", "1a", 0.6137, 0.7961, 0.9531], ["O", "1a", 0.6812, 0.461, 0.8598], ["O", "1a", 0.752, 0.5247, 0.3519], ["O", "1a", 0.7568, 0.0985, 0.9121], ["O", "1a", 0.7964, 0.9523, 0.6128], ["O", "1a", 0.8433, 0.0296, 0.2544], ["O", "1a", 0.8623, 0.6805, 0.4598], ["O", "1a", 0.9142, 0.7557, 0.0988], ["O", "1a", 0.9519, 0.6146, 0.7964], ["O", "1a", 0.9627, 0.1806, 0.3629]], "relaxed_in": "r²SCAN+U (U = 2.4 eV on Ni, 2.5 eV on Fe and 1 eV on V)", "before_relaxation": {"source": "a calculated one from the Alexandria database", "space_group": "R3", "cell": {"a": 8.657, "c": 20.161}, "sites": [["Ni", "3a", 0, 0, 0], ["Fe", "3a", 0, 0, 0.208], ["Fe", "3a", 0, 0, 0.5019], ["Fe", "3a", 0, 0, 0.7092], ["V", "3a", 0, 0, 0.3562], ["V", "3a", 0, 0, 0.8567], ["P", "9b", 0.0362, 0.3687, 0.7712], ["P", "9b", 0.0357, 0.6676, 0.2717], ["O", "9b", 0.0072, 0.1744, 0.7858], ["O", "9b", 0.0067, 0.8312, 0.2843], ["O", "9b", 0.0114, 0.2051, 0.1672], ["O", "9b", 0.0119, 0.8063, 0.6674], ["O", "9b", 0.1343, 0.4544, 0.7086], ["O", "9b", 0.1449, 0.6856, 0.2103], ["O", "9b", 0.1633, 0.4929, 0.0943], ["O", "9b", 0.1637, 0.6757, 0.5904]]}}, "notes_on_the_results": {"notes": ["The crystal's structure is within 0.1 Å of space group R3.", "The crystal's relaxation began in space group R3 with 36 atoms in the primitive cell, and didn't keep that symmetry.", "Through its 6 O, Ni shares a face with 1 V, and corners with 6 P. Through its 6 O, each Fe shares a face with 1 V, and corners with 6 P. Through its 6 O, V1 shares faces with 2 Fe, and corners with 6 P. Through its 6 O, V2 shares faces with 1 Ni and 1 Fe, and corners with 6 P. Through its 4 O, each P shares corners with 1 Ni, 3 Fe and 2 V.", "No other structure of this formula was found to lie lower.", "Occupations of the d shells' natural orbitals, out of 1 for each spin, with U = 2.5 eV on Fe and 2.4 eV on Ni and 1 eV on V: Ni, majority 1.00 × 3, 0.99 × 2 and minority 1.00 × 2, 0.99, 0.12 × 2; Fe1, majority 1.00, 0.99 × 4 and minority 0.22, 0.21, 0.11 × 2, 0.08; Fe2, majority 1.00, 0.99 × 4 and minority 0.22 × 2, 0.11 × 2, 0.08; Fe3, majority 1.00, 0.99 × 4 and minority 0.22, 0.21, 0.11 × 2, 0.08. Other sites are left out.", "The electrons with a U may settle in several states, and this is the lowest that a search found in this cell. The orbitals with a U have less symmetry than the starting structure, and the atoms were free to follow.", "The band gap is indirect, from the zone-boundary point k = (0, 0, 0.5) to Γ. Both edges of the gap belong to the spin of the positive moments. The least direct gap within one spin lies at the zone-boundary point k = (0, 0.5, 0.5). Here k is in the reciprocal axes of the conventional cell."]}, "run_times": {"relaxation_and_ground_state": ["The learned potential PET-OMat, first guess at the structure, which DFT may not use (36 atoms): 15 s on 4 vCPUs (AMD EPYC).", "r²SCAN+U single point, 3 runs (36 atoms, 3×3×3 k-mesh, spin-polarised): 34 s to 1.7 min each on 16 vCPUs (AMD EPYC), summing to 3.5 min.", "r²SCAN+U search for the lowest filling of the orbitals, 3 runs (36 atoms, spin-polarised, light settings): from 70 s (8 k-points) to 28 min (9 k-points) on 4 vCPUs (AMD EPYC), summing to 42 min.", "r²SCAN+U single point, 99 runs: from 16 s (36 atoms, 3×3×3 k-mesh, light settings) to 4.0 min (36 atoms, 192 k-points, spin-polarised) on 16 vCPUs, summing to 77 min.", "r²SCAN+U relaxation, 6 runs (36 atoms, spin-polarised): from 2.8 min (5×5×5 k-mesh, 2 steps) to 9.8 min (48 k-points, 17 steps) on 16 vCPUs (AMD EPYC), summing to 29 min.", "r²SCAN+U single point with band energies, 2 runs (36 atoms, 5×5×5 k-mesh, spin-polarised): 4.0 min (bands at 74 k-points) and 5.5 min (bands at 231 k-points) on 16 vCPUs.", "Together these used 35 vCPU-hours."]}}